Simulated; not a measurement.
{"title": "H(g) + Cl* → HCl(g), at a surface Si atom on Cl-covered Si(001)-2×1, strained by −3.0% in its plane", "sort": "abstraction by a radical", "process": "epitaxy on Si from the vapour, or its doping, pretreatment or contamination", "equation": "H(g) + Cl* → HCl(g)", "surface": "Cl-covered Si(001)-2×1, strained by −3.0% in its plane: rows of dimers, eight to a cell. Each dangling bond bears Cl. The site is a surface Si atom. In the equation, * marks a group on the surface.", "molecules": ["atomic hydrogen"], "series": [{"series": "abstraction by a radical, as the strain changes (reaction: H(g) + Cl* → HCl(g); crystal: Si; face: (001)-2×1; cover of the other sites: Cl; at a surface Si atom)", "what_changes": "the strain", "here": "strained by −3.0% in its plane"}], "method": {"slab": "The slab has 7 atomic layers, and was built, before its strain, at the bulk's r²SCAN+rVV10 lattice constants. Its lowest two layers are held, as is the underside's ending of H. The top's reconstruction and cover were chosen, and weren't tested against others. For this record DFT relaxed all but the 64 held atoms of the slab's 160 (Si₁₁₂H₃₂Cl₁₆), in a periodic cell of 14.91 by 14.91 Å at 90° (2.22 nm²) that is 25 Å high.", "dft": "Plane-wave PAW DFT in our DFT code, with a cutoff of 510 eV (around which the plane waves fade out), the single k-point (0.25, 0.25), Gaussian smearing of 0.02 eV and a dipole correction. Each gas is one molecule in a box, at the same cutoff. Structures were converged on r²SCAN+rVV10's own forces, to 0.03 eV/Å unless a doubt says otherwise, by our optimiser, in which a learned potential only chooses the next point. Each energy is then a single point with a search for lower electronic states, magnetic ones included. The values in HSE06-D3(BJ), rev-vdW-DF2 and RPBE are such single points on r²SCAN+rVV10's structures, and not those methods' own minima or saddles. RPBE has no dispersion term, so can put a state that dispersion binds, as it does a large adsorbed molecule, far too high.", "search": "Paths were searched with the potential PET-MAD (PET-MAD-S 1.6, learned from r²SCAN without spin), with D3(BJ) added. From 1 choice of reacting atoms it relaxed 100 poses with the bonds half made, tried to climb from 6 of them to saddles, and drove the bonds from 10 other starts, and found 10 paths, repeats included. 2 of the lowest paths were then tried in DFT. The record gives one that runs downhill from the gas if there is one, and otherwise the lowest, preferring those without side reactions. Each saddle has a negative curvature in DFT, and was followed down on both sides. A lower path, or another reaction altogether, may exist. Any barrier between the gas and the path's start wasn't searched for in DFT.", "clusters": "A value “on a cluster” is the slab's in HSE06-D3(BJ), plus the named method's less HSE06-D3(BJ)'s on H10ClSi4, which is cut from each structure around the reacting atoms, with H on its 9 cut bonds. A gas is its own cluster. Those runs are our DFT code's, all-electron and scalar-relativistic, with the functionals in x2c-TZVPPall with added diffuse functions, and with no counterpoise correction. CCSD(T) is on restricted Hartree–Fock orbitals, with a frozen core and frozen natural orbitals, in x2c-TZVPPall, and MP2 adds the step to x2c-QZVPPall with diffuse functions, without extrapolating. Whatever the cluster leaves out, such as most of a molecule's binding by dispersion, stays the hybrid's. As a test of the cut, the change from r²SCAN+rVV10 to HSE06-D3(BJ) in the barrier differs by 0.00 eV between cluster and slab, or 0% of that value.", "zero_point_terms": "They are harmonic, from the vibrations of 6 atoms at and around the reacting bonds, with all the others held. Each is for r²SCAN+rVV10's own states, and needn't suit a method whose value is between others.", "warnings": "The optimiser's points go through the program's interface for dynamics, which can warn of a trajectory's energy whenever the search jumps to an unrelated structure. A real change of electronic state at a given structure shows against its single point, and is then listed as a doubt."}, "known_errors": ["This sort of step missed our check against measurements. Against 3 measured activation energies for an H atom to take hydrogen from silicon or diamond, with zero-point terms added and the lowest of our mechanisms for each, r²SCAN+rVV10 was off by 0.15 eV on average (131% of their mean size), and too low in each. Most of that error is diamond's, as silicon has almost no barrier.", "In 94 random steps of this kind, a second search with two to four times the tries found a path more than 0.1 eV lower, or one with no barrier, in 6, where barriers averaged 1.0 eV. Six slower ones hadn't ended, and neither search can find a mechanism that wasn't among its routes.", "On our structures, mostly of non-metals, VASP's single points repeated 133 of r²SCAN+rVV10's barriers to 0.008 eV on average (1% of their mean size), and 159 reaction energies to 0.012 eV (1%). A finer k-mesh moved such values by under 0.01 eV on average (under 1%), and by 0.17 eV at most.", "Energies are electronic ones, extrapolated to no smearing, with no zero-point, thermal or entropy terms and no spin–orbit coupling. They hold for this slab and coverage, and the slab's size wasn't varied for this case."], "reacting_bonds": {"site_and_mechanism": "the radical bonds to the Cl atom", "bonds_to_form": ["H161–Cl159"], "bonds_to_break": ["Si11–Cl159"]}, "outcome": "One saddle was found on the path.", "values": [{"quantity": "barrier", "definition": "The energy of the saddle less that of intermediate 1.", "eV": {"r²SCAN+rVV10": 0.23, "CCSD(T) on a cluster": 0.53, "HSE06-D3(BJ)": 0.37, "rev-vdW-DF2": 0.13, "RPBE": 0.21, "ωB97M-V on a cluster": 0.53}, "agreement": "The slab's 3 methods with dispersion span 0.24 eV, or 104% of r²SCAN+rVV10's value.", "zero_point_term_to_add_eV": {"r²SCAN+rVV10": 0.0}}, {"quantity": "saddle's energy from the gas", "definition": "The energy of the saddle less that of the reactants apart. It's negative where the saddle lies below the gas's level.", "eV": {"r²SCAN+rVV10": 0.18, "CCSD(T) on a cluster": 0.51, "HSE06-D3(BJ)": 0.35, "rev-vdW-DF2": 0.07, "RPBE": 0.25, "ωB97M-V on a cluster": 0.54}, "agreement": "The slab's 3 methods with dispersion agree on the sign, and span 0.28 eV, or 156% of r²SCAN+rVV10's value. RPBE, without dispersion, has the same sign as r²SCAN+rVV10.", "zero_point_term_to_add_eV": {"r²SCAN+rVV10": 0.02}}, {"quantity": "reverse barrier", "definition": "The energy of the saddle less that of the path's end.", "eV": {"r²SCAN+rVV10": 0.77, "CCSD(T) on a cluster": 1.08, "HSE06-D3(BJ)": 0.92, "rev-vdW-DF2": 0.81, "RPBE": 0.97, "ωB97M-V on a cluster": 1.05}, "agreement": "The slab's 3 methods with dispersion span 0.15 eV, or 19% of r²SCAN+rVV10's value.", "zero_point_term_to_add_eV": {"r²SCAN+rVV10": -0.15}}, {"quantity": "largest rise", "definition": "Each method's own largest rise from one state to a later one, between the reactants and the products, among the states that it calculated. In r²SCAN+rVV10 it's from intermediate 1 to the saddle.", "eV": {"r²SCAN+rVV10": 0.23, "CCSD(T) on a cluster": 0.53, "HSE06-D3(BJ)": 0.37, "rev-vdW-DF2": 0.22, "RPBE": 0.25, "ωB97M-V on a cluster": 0.54}, "agreement": "The slab's 3 methods with dispersion span 0.15 eV, or 65% of r²SCAN+rVV10's value.", "zero_point_term_to_add_eV": {"r²SCAN+rVV10": 0.0}}, {"quantity": "adsorption energy", "definition": "The energy of intermediate 1 less that of the reactants apart. It's negative where the gas binds, before it reacts. Only places near the reacting sites were searched.", "eV": {"r²SCAN+rVV10": -0.06, "CCSD(T) on a cluster": -0.02, "HSE06-D3(BJ)": -0.02, "rev-vdW-DF2": -0.06, "RPBE": 0.04, "ωB97M-V on a cluster": 0.01}, "agreement": "The slab's 3 methods with dispersion agree on the sign, and span 0.04 eV. RPBE, without dispersion, has the opposite sign to r²SCAN+rVV10.", "zero_point_term_to_add_eV": {"r²SCAN+rVV10": 0.02}}, {"quantity": "reaction energy", "definition": "The energy of the products apart less that of the reactants apart. It's negative where the step releases energy. The surface after was relaxed from this path's end, and may not be in its lowest form.", "eV": {"r²SCAN+rVV10": -0.39, "CCSD(T) on a cluster": -0.38, "HSE06-D3(BJ)": -0.34, "rev-vdW-DF2": -0.52, "RPBE": -0.78, "ωB97M-V on a cluster": -0.3}, "agreement": "The slab's 3 methods with dispersion agree on the sign, and span 0.18 eV, or 46% of r²SCAN+rVV10's value. RPBE, without dispersion, has the same sign as r²SCAN+rVV10.", "zero_point_term_to_add_eV": {"r²SCAN+rVV10": 0.14}}, {"quantity": "reaction energy before anything leaves", "definition": "The energy of the path's end less that of the reactants apart.", "eV": {"r²SCAN+rVV10": -0.59, "CCSD(T) on a cluster": -0.57, "HSE06-D3(BJ)": -0.57, "rev-vdW-DF2": -0.74, "RPBE": -0.72, "ωB97M-V on a cluster": -0.51}, "agreement": "The slab's 3 methods with dispersion agree on the sign, and span 0.17 eV, or 29% of r²SCAN+rVV10's value. RPBE, without dispersion, has the same sign as r²SCAN+rVV10.", "zero_point_term_to_add_eV": {"r²SCAN+rVV10": 0.17}}, {"quantity": "desorption energy of what leaves", "definition": "The energy of the products apart less that of the path's end. It includes the surface's relaxation afterwards, and no barrier to it was searched for.", "eV": {"r²SCAN+rVV10": 0.2, "CCSD(T) on a cluster": 0.19, "HSE06-D3(BJ)": 0.24, "rev-vdW-DF2": 0.22, "RPBE": -0.07, "ωB97M-V on a cluster": 0.22}, "agreement": "The slab's 3 methods with dispersion agree on the sign, and span 0.04 eV, or 20% of r²SCAN+rVV10's value. RPBE, without dispersion, has the opposite sign to r²SCAN+rVV10.", "zero_point_term_to_add_eV": {"r²SCAN+rVV10": -0.03}}], "rate_constants": {"about": "log₁₀ of rates in s⁻¹ over one saddle at one site, by harmonic transition-state theory. Each takes its method's energies, and r²SCAN+rVV10's quantum vibrations of the atoms that the zero-point terms cover, with those under 50 cm⁻¹ raised to that. The spread is that of the methods with dispersion. It isn't the whole error, since tunnelling, other paths, anharmonic motion and the other atoms' entropy are left out. None is given where a barrier is too low for the theory, or from a molecule that the method binds by under 3kT. They haven't been checked against measurements, and aren't rates of growth or etching.", "tables": [{"of": "From the gas over the saddle. It's for a free site and an ideal gas at 1 Torr, and holds while adsorbed molecules mostly desorb again. None is given where they would mostly fill the site.", "rates": [{"celsius": 400, "log10_per_second": {"r²SCAN+rVV10": 4.5, "CCSD(T) on a cluster": 2.1, "HSE06-D3(BJ)": 3.3, "rev-vdW-DF2": 5.4, "RPBE": 4.0, "ωB97M-V on a cluster": 1.9}, "spread_in_decades": 3.5}, {"celsius": 600, "log10_per_second": {"r²SCAN+rVV10": 4.9, "CCSD(T) on a cluster": 3.0, "HSE06-D3(BJ)": 4.0, "rev-vdW-DF2": 5.5, "RPBE": 4.5, "ωB97M-V on a cluster": 2.8}, "spread_in_decades": 2.7}, {"celsius": 800, "log10_per_second": {"r²SCAN+rVV10": 5.2, "CCSD(T) on a cluster": 3.6, "HSE06-D3(BJ)": 4.4, "rev-vdW-DF2": null, "RPBE": 4.8, "ωB97M-V on a cluster": 3.5}}, {"celsius": 1000, "log10_per_second": {"r²SCAN+rVV10": 5.3, "CCSD(T) on a cluster": 4.0, "HSE06-D3(BJ)": 4.7, "rev-vdW-DF2": null, "RPBE": 5.0, "ωB97M-V on a cluster": 3.9}}]}, {"of": "Backwards from the path's end over the saddle. The molecule can desorb instead, so this doesn't rank gases by how readily they react.", "rates": [{"celsius": 400, "log10_per_second": {"r²SCAN+rVV10": null, "CCSD(T) on a cluster": null, "HSE06-D3(BJ)": 6.4, "rev-vdW-DF2": 7.3, "RPBE": null, "ωB97M-V on a cluster": 5.4}}]}]}, "notes": ["Where two minima follow each other on the path, the saddle between them wasn't located. They can differ in conformation or in bonding."], "states": {"about": "All of these are r²SCAN+rVV10's, unless a key names another method. An atom's number is its place in the cell, and a bonded neighbour is any atom within about 1.3 times the sum of the covalent radii, which at a saddle can be a mere contact. Energies count from the surface before the step, with any arriving gas far away. An imaginary wavenumber is from DFT's curvature along a direction that the optimiser's model gave, so its size is a lower limit. Stiff vibrations are the harmonic ones above 1300 cm⁻¹, of the atoms around the reacting bonds alone. Bader's charges are left out where their basins were doubtful, and on a slab with covalent bonds between like atoms, where their signs can mislead. Löwdin's are on another scale, and are too positive by the electrons that their orbitals miss, as their mean shows. Atoms' moments are Hirshfeld's. A slab's gap and edges are those of the whole thin slab at its k-points, surface states and underside included, so they aren't the material's own. Those points omit Γ, so they can overstate even the slab's gap, and serve only to compare states. Where a molecule has no bound empty level, its LUMO is a state of its box. The dipole is the whole cell's, and is positive where its positive end is on top.", "in_order": [{"state": "the surface before the step", "is": "a minimum", "lengths_Å": {"Si11–Cl159": 2.05}, "bonded_neighbours_Å": {"Si11": "Cl159 2.05, Si23 2.32, Si27 2.32, Si12 2.40", "Cl159": "Si11 2.05"}, "loewdin_charges_e": {"Si11": 0.37, "Cl159": -0.19, "mean of all atoms": 0.04}, "gap_eV": {"r²SCAN+rVV10": 1.55, "HSE06-D3(BJ)": 2.03}, "band_edges_from_the_vacuum_eV": {"r²SCAN+rVV10": {"highest_filled": -6.12, "lowest_empty": -4.57}, "HSE06-D3(BJ)": {"highest_filled": -6.48, "lowest_empty": -4.44}}, "dipole_e_Å": -1.08}, {"state": "the arriving gas", "is": "an atom of H", "bonded_neighbours_Å": {"H161": "none"}, "loewdin_charges_e": {"H161": 0.0, "mean of all atoms": 0.0}, "moments_muB": {"molecule": 1.0, "H161": 1.0}}, {"state": "the path's start", "is": "a minimum", "energy_eV": -0.04, "lengths_Å": {"H161–Cl159": 2.89, "Si11–Cl159": 2.06}}, {"state": "intermediate 1", "is": "a minimum", "energy_eV": -0.06, "lengths_Å": {"H161–Cl159": 3.04, "Si11–Cl159": 2.05}, "bonded_neighbours_Å": {"Si11": "Cl159 2.05, Si27 2.32, Si23 2.32, Si12 2.40", "Cl159": "Si11 2.05", "H161": "none"}, "loewdin_charges_e": {"Si11": 0.37, "Cl159": -0.19, "H161": 0.0, "mean of all atoms": 0.04}, "moments_muB": {"cell": 1.0, "H161": 0.93}, "gap_eV": {"r²SCAN+rVV10": 1.55, "HSE06-D3(BJ)": 2.03}, "dipole_e_Å": -1.08}, {"state": "the saddle", "is": "a saddle", "energy_eV": 0.18, "lengths_Å": {"H161–Cl159": 1.68, "Si11–Cl159": 2.2}, "angles_deg": {"Si11–Cl159–H161": 176}, "imaginary_wavenumber_per_cm": 688, "bonded_neighbours_Å": {"Si11": "Cl159 2.20, Si23 2.32, Si27 2.32, Si12 2.39", "Cl159": "H161 1.68, Si11 2.20", "H161": "Cl159 1.68"}, "loewdin_charges_e": {"Si11": 0.26, "Cl159": -0.14, "H161": 0.06, "mean of all atoms": 0.04}, "moments_muB": {"cell": 1.0, "H161": 0.52, "Si11": 0.18, "Cl159": 0.15}, "gap_eV": {"r²SCAN+rVV10": 1.49, "HSE06-D3(BJ)": 1.88}, "dipole_e_Å": -1.05}, {"state": "the path's end", "is": "a minimum", "energy_eV": -0.59, "lengths_Å": {"H161–Cl159": 1.29, "Si11–Cl159": 3.38}, "stiff_vibrations_per_cm": [2877], "bonded_neighbours_Å": {"Si11": "Si23 2.31, Si27 2.31, Si12 2.38", "Cl159": "H161 1.29", "H161": "Cl159 1.29"}, "loewdin_charges_e": {"Si11": 0.06, "Cl159": -0.15, "H161": 0.26, "mean of all atoms": 0.04}, "moments_muB": {"cell": 1.0, "Si11": 0.54}, "gap_eV": {"r²SCAN+rVV10": 1.13, "HSE06-D3(BJ)": 1.46}, "dipole_e_Å": -1.05}, {"state": "the surface after the step", "is": "a minimum", "bonded_neighbours_Å": {"Si11": "Si27 2.31, Si23 2.31, Si12 2.39"}, "loewdin_charges_e": {"Si11": 0.07, "mean of all atoms": 0.04}, "moments_muB": {"cell": 1.0, "Si11": 0.6}, "gap_eV": {"r²SCAN+rVV10": 1.17, "HSE06-D3(BJ)": 1.55}, "band_edges_from_the_vacuum_eV": {"r²SCAN+rVV10": {"highest_filled": -6.1, "lowest_empty": -4.93}, "HSE06-D3(BJ)": {"highest_filled": -6.4, "lowest_empty": -4.85}}, "dipole_e_Å": -1.04}, {"state": "the leaving gas", "is": "a molecule of HCl", "lengths_Å": {"H161–Cl159": 1.28}, "stiff_vibrations_per_cm": [2972], "bonded_neighbours_Å": {"Cl159": "H161 1.28", "H161": "Cl159 1.28"}, "loewdin_charges_e": {"Cl159": -0.19, "H161": 0.28, "mean of all atoms": 0.05}, "homo_lumo_gap_eV": {"r²SCAN+rVV10": 7.77, "HSE06-D3(BJ)": 8.29}}]}, "structures": {"about": "Positions in Å of the reacting groups and the atoms that hold them, with the vacuum along +z. The slab is periodic in its plane, so two bonded atoms may be printed a cell apart. The minima and saddles are r²SCAN+rVV10's.", "the path's start": "Si11 8.12 7.46 15.19; Si12 10.52 7.46 15.19; Si23 7.53 5.59 13.94; Si27 7.53 9.32 13.94; Cl159 7.42 7.45 17.12; H161 5.69 7.50 19.44", "the saddle": "Si11 8.13 7.46 15.18; Si12 10.52 7.46 15.19; Si23 7.53 5.59 13.94; Si27 7.53 9.32 13.94; Cl159 7.37 7.45 17.24; H161 6.68 7.42 18.77", "the path's end": "Si11 8.10 7.46 15.18; Si12 10.48 7.46 15.21; Si23 7.53 5.60 13.93; Si27 7.53 9.32 13.93; Cl159 7.45 7.45 18.49; H161 6.26 7.46 18.02"}, "run_times": ["relaxations with the learned potential PET-MAD and D3(BJ) (160 atoms): 47 s on 8 vCPUs (AMD EPYC).", "search for the step's paths with the learned potential PET-MAD and D3(BJ) (161 atoms): 1,783 s on 16 vCPUs (AMD EPYC).", "r²SCAN+rVV10 relaxation in our DFT code, with the learned potential PET-MAD choosing the steps, 2 runs (159 to 160 atoms): 41 to 146 s each on 16 vCPUs (AMD EPYC).", "r²SCAN+rVV10 single point in our DFT code, with a search for lower electronic states, 6 runs (159 to 161 atoms): 182 to 601 s each on 16 vCPUs (AMD EPYC, Intel Xeon).", "r²SCAN+rVV10 relaxation of a molecule in our DFT code, with the learned potential PET-MAD choosing the steps, 2 runs (1 to 2 atoms): 19 to 35 s each on 8 vCPUs (AMD EPYC, AMD EPYC 9755).", "r²SCAN+rVV10 single point of a molecule in our DFT code, with a search for lower electronic states, 2 runs (1 to 2 atoms): 22 to 34 s each on 8 vCPUs (AMD EPYC, AMD EPYC 9755).", "r²SCAN+rVV10 search for saddles and their ends in our DFT code, with the learned potential PET-MAD choosing the steps (161 atoms): 5,921 s on 16 vCPUs (AMD EPYC).", "rev-vdW-DF2 single point of a molecule in our DFT code, with a search for lower electronic states, 2 runs (1 to 2 atoms): 10 to 21 s each on 8 vCPUs (AMD EPYC, AMD EPYC 9755).", "RPBE single point of a molecule in our DFT code, with a search for lower electronic states, 2 runs (1 to 2 atoms): 7 to 9 s each on 8 vCPUs (AMD EPYC, AMD EPYC 9755).", "HSE06-D3(BJ) single point of a molecule in our DFT code, with a search for lower electronic states, 2 runs (1 to 2 atoms): 8 to 19 s each on 8 vCPUs (AMD EPYC, AMD EPYC 9755).", "rev-vdW-DF2 single point in our DFT code, with a search for lower electronic states (160 atoms): 107 s on 16 vCPUs (Intel Xeon).", "RPBE single point in our DFT code, with a search for lower electronic states (160 atoms): 76 s on 16 vCPUs (Intel Xeon).", "HSE06-D3(BJ) single point in our DFT code, with a search for lower electronic states (160 atoms): 945 s on 16 vCPUs (Intel Xeon).", "rev-vdW-DF2 single points on 4 structures in our DFT code, with a search for lower electronic states (161 atoms): 1,075 s on 16 vCPUs (Intel Xeon).", "RPBE single points on 4 structures in our DFT code, with a search for lower electronic states (161 atoms): 932 s on 16 vCPUs (AMD EPYC 9755).", "HSE06-D3(BJ) single points on 4 structures in our DFT code, with a search for lower electronic states (161 atoms): 6,978 s on 16 vCPUs (Intel Xeon).", "r²SCAN+rVV10 force constants by finite differences in our DFT code, 5 runs (159 to 161 atoms): 876 to 2,490 s each on 16 vCPUs (AMD EPYC, AMD EPYC 9755, Intel Xeon).", "r²SCAN+rVV10 force constants by finite differences in our DFT code, 2 runs (1 to 2 atoms): 24 to 46 s each on 8 vCPUs (AMD EPYC, AMD EPYC 9755).", "single points of a molecule or a capped cluster in HSE06-D3(BJ), ωB97M-V, r²SCAN+rVV10, in a triple-zeta basis, in our DFT code, 7 runs (1 to 15 atoms): 3 to 47 s each on 8 vCPUs (AMD EPYC, Intel Xeon).", "CCSD(T) of a molecule or a capped cluster in a triple-zeta basis, with MP2 in a quadruple-zeta one, in our DFT code, 7 runs (1 to 15 atoms): 2 to 526 s each on 8 vCPUs (AMD EPYC, Intel Xeon)."]}